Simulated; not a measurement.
{"formula": "Ba3Bi2O6", "space_group": "P-1", "property": "Seebeck coefficient against doping and temperature", "of": {"carriers": "electrons"}, "method": {"name": "Boltzmann equation at a constant relaxation time, on r²SCAN's bands with spin–orbit coupling", "program": "Our DFT code and BoltzTraP2 26.3.1", "known_error": "In our only tests with gaps over 1 eV in r²SCAN, on three oxides and TiCoSb, whose gaps reach 2.2 eV, it fell short of all 14 measured coefficients, typically by a third. Our checks add no k-points between the lines that a note describes, so a value can occasionally be off by several times what they show, above all where many bands cross near an edge, as in a supercell."}, "notes": ["Each mass is that of one parabolic band with as many electrons and the same conductivity or Seebeck coefficient.", "The values without an axis are for grains of all orientations side by side. In so low a symmetry the axes are the conductivity's principal ones, which are found anew at each doping and temperature.", "While one sign of carrier conducts, the coefficient depends on how the relaxation time changes with energy, and not on its length. The second set of values has scattering in proportion to the density of states, which in doped crystals missed measurements by more, nearly always falling short, and sometimes had the wrong sign.", "The highest power factor is sought among the dopings of 10¹⁷ to 10²¹ per cm³ that give the coefficient the carriers' own sign, and leave the Fermi level within 0.5 eV of the gap.", "Doping only moves the Fermi level in the static crystal's bands, which is crude at 10²¹ per cm³. Phonon drag and polarons are left out, and whether the crystal can be so doped or so heated isn't calculated."], "structure": {"cell": {"a": 6.344, "b": 9.93, "c": 12.091, "alpha": 74.26, "beta": 89.59, "gamma": 71.58}, "sites": [["Ba", "1a", 0, 0, 0], ["Ba", "2i", 0.1159, 0.7279, 0.7838], ["Ba", "2i", 0.1799, 0.6026, 0.1997], ["Ba", "2i", 0.4065, 0.2095, 0.4254], ["Ba", "2i", 0.4925, 0.0343, 0.799], ["Bi", "2i", 0.0475, 0.8916, 0.3836], ["Bi", "2i", 0.2535, 0.5029, 0.5742], ["Bi", "2i", 0.3497, 0.3398, 0.989], ["O", "2i", 0.0278, 0.4212, 0.3456], ["O", "2i", 0.1181, 0.8757, 0.2193], ["O", "2i", 0.2229, 0.0391, 0.3699], ["O", "2i", 0.2579, 0.9453, 0.6676], ["O", "2i", 0.2758, 0.32, 0.1562], ["O", "2i", 0.2798, 0.1553, 0.9752], ["O", "2i", 0.3049, 0.7449, 0.9835], ["O", "2i", 0.3115, 0.279, 0.6396], ["O", "2i", 0.4449, 0.5557, 0.6853]], "relaxed_in": "r²SCAN", "starting_structure": "a guess, made by putting other elements into another crystal's structure, and relaxing or resizing it with learned potentials"}, "values": {"net_doping_per_cm3": [1e+18, 1e+19, 1e+20, 1e+21], "seebeck_coefficient_microvolt_per_K": {"300 K": [-662, -463, -264, -54], "600 K": [-712, -513, -314, -117], "900 K": [-749, -551, -352, -158]}, "seebeck_coefficient_with_scattering_by_density_of_states_microvolt_per_K": {"300 K": [-628, -430, -233, -44], "600 K": [-703, -504, -307, -120], "900 K": [-751, -553, -355, -167]}, "seebeck_coefficient_by_axis_microvolt_per_K": {"best conducting": {"300 K": [-660, -462, -262, -47], "600 K": [-702, -503, -304, -103], "900 K": [-738, -540, -342, -150]}, "second": {"300 K": [-664, -466, -268, -68], "600 K": [-741, -543, -346, -157], "900 K": [-780, -582, -384, -183]}, "third": {"300 K": [-667, -469, -270, -65], "600 K": [-708, -509, -310, -104], "900 K": [-734, -536, -337, -135]}}, "conductivity_over_relaxation_time_1e18_per_ohm_m_s": {"300 K": [0.0065, 0.065, 0.62, 3.9], "600 K": [0.0035, 0.035, 0.34, 2.5], "900 K": [0.0025, 0.025, 0.25, 2.1]}, "conductivity_over_relaxation_time_by_axis_1e18_per_ohm_m_s": {"best conducting": {"300 K": [0.013, 0.13, 1.3, 7.8], "600 K": [0.0068, 0.068, 0.66, 4.7], "900 K": [0.0046, 0.046, 0.45, 3.7]}, "second": {"300 K": [0.0039, 0.039, 0.38, 2.4], "600 K": [0.0024, 0.024, 0.24, 1.9], "900 K": [0.002, 0.02, 0.2, 1.8]}, "third": {"300 K": [0.0025, 0.025, 0.24, 1.6], "600 K": [0.0014, 0.014, 0.13, 0.99], "900 K": [0.00093, 0.0093, 0.091, 0.73]}}, "fermi_level_above_the_conduction_band_bottom_eV": {"300 K": [-0.15, -0.09, -0.03, 0.05], "600 K": [-0.36, -0.24, -0.12, 0.02], "900 K": [-0.57, -0.39, -0.21, -0.01]}, "conductivity_mass_in_electron_masses": {"300 K": [4.3, 4.3, 4.5, 7.2], "600 K": [8.0, 8.0, 8.2, 11], "900 K": [11, 11, 11, 14]}, "seebeck_mass_in_electron_masses": {"300 K": [3.7, 3.7, 3.5, 1.8], "600 K": [2.7, 2.7, 2.7, 2.2], "900 K": [2.4, 2.4, 2.4, 2.2]}, "highest_power_factor_over_relaxation_time_1e10_W_per_m_K2_s": {"300 K": 4.9, "600 K": 4.7, "900 K": 5.3}, "doping_at_that_power_factor_per_cm3": {"300 K": 2e+20, "600 K": 4e+20, "900 K": 7e+20}, "seebeck_coefficient_at_that_power_factor_microvolt_per_K": {"300 K": -200, "600 K": -198, "900 K": -192}, "gap_of_these_bands_eV": 3.32}, "ground_state": {"method": "r²SCAN", "program": "our DFT code", "energy_above_hull_meV_per_atom": 0, "magnetic_order": "none"}, "notes_on_the_results": {"notes": ["The bands have a gap of 3.32 eV, against a gap of 3.39 eV without spin–orbit coupling.", "Within 0.3 eV of their bottom, the conduction bands have minima at a point near k = (0.3, 0.56, −0.06) (2 valleys), at Γ (one valley, 0.02 eV higher), at the zone-boundary point k = (0, 0.5, 0) (one valley, 0.13 eV higher), at the zone-boundary point k = (0, 0, 0.5) (one valley, 0.14 eV higher) and further off at other points. Here k is in the reciprocal axes of the conventional cell. Valleys with a barrier of under 15 meV between them count as one. Where two bands cross, the interpolation can make the crossing look like a valley.", "The sums count the calculated bands' states within 1.2 eV of the band edges, with BoltzTraP2's limit on the Fermi function's argument (fd._FD_XMAX) set to 60. For the second set, our script finds the mean squared velocity at each energy in bins of 0.005 meV, on up to eight randomly shifted k-meshes.", "BoltzTraP2 interpolated the bands from 261 k-points that symmetry leaves distinct, and misses further points near the edges by about 2 meV. The crystal's lattice planes lie up to 11.6 Å apart, so each k-point near a band edge was put on a line of 12 across the zone, at right angles to those planes. As a check, the sums were repeated with lines of half as many, and with a Fourier series that is smoother from one line to the next, each time with other random shifts. That changes the given tables of Seebeck coefficients and conductivities by 4% or less, with a coefficient's size taken as at least 86 μV/K and at most 500.", "The remaining notes are on the crystal's structure and ground state.", "An estimate puts this formula's other structure higher. It rests on a stored DFT result in VASP's r²SCAN, shifted by a fit to the scale of our DFT code's r²SCAN. Only the shift depends on a structure that a learned potential relaxed.", "Without spin–orbit coupling, a wide gap in r²SCAN of an oxide of Bi is typically within about 10% of the measured edge of absorption."]}, "run_times": {"this_property": ["Our DFT code, r²SCAN+SOC single point with band energies, 2 runs (33 atoms, 18 k-points): 91 s (bands at 96 k-points) and 1.9 min (bands at 37 k-points) on 16 vCPUs.", "Our DFT code, r²SCAN+SOC single point with band energies, 2 runs (33 atoms, 18 k-points, bands at 87 k-points): 2.4 to 4.6 min each on 16 vCPUs (Intel Xeon).", "BoltzTraP2, band interpolation and Boltzmann transport, 3 runs (33 atoms, 34 bands): from 16 s (132 irreducible k-points) to 21 s (261 irreducible k-points) on 4 vCPUs (Intel Xeon), summing to 56 s.", "BoltzTraP2, band interpolation and search for valleys (33 atoms, 34 bands, 93 irreducible k-points): 2 s on 4 vCPUs (AMD EPYC).", "Together these used 2.8 vCPU-hours."]}}